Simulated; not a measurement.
{"series": "CH3NHCCH* → CH3NCCH* + H*, on the clean faces of conductors", "what_changes": "the face", "about": "These values are gathered from the members' own records, and the series may have further members that aren't given here. A pair of members is compared in the methods that have both. The methods disagree on it if two put it in opposite orders, each by more than any stated margin, and it's otherwise too close to tell if one is within that margin. Signs are counted likewise. A percentage is null where the mean size is within the margin. Agreement between methods doesn't show that they're right.", "quantities": [{"quantity": "the reaction's energy, in eV", "methods_and_checks": ["Plane-wave PAW DFT. rev-vdW-DF2 made the structures and vibrations, from starts that learned potentials proposed, and r²SCAN+rVV10, optB88-vdW and RPBE are single points on those structures. optB88-vdW is close kin to rev-vdW-DF2, so their agreement shows little, and RPBE has no dispersion, so it binds large fragments too weakly. A star marks what is adsorbed. Each fragment is alone in its cell on a clean face, where a film that grows is crowded and rough. Energies are electronic, with no zero-point energy unless they say so. Against 9 binding energies of H, O and small molecules on Ru, Rh and Ir, derived from measurements, the mean absolute error was 0.33 eV (29% of the mean size) in rev-vdW-DF2, 0.49 (43%) in r²SCAN+rVV10, 0.33 (29%) in optB88-vdW and 0.29 (25%) in RPBE. In rev-vdW-DF2, all of them were too strong. RPBE's error is mostly that of NH₃ and two alkanes, which it binds too weakly or not at all. In rev-vdW-DF2, 7 differences between them of over 0.2 eV (0.61 on average) were 25% off, and 100% had the right sign. So rev-vdW-DF2 missed our pass mark (0.2 eV and 25%, with differences under 50% off and 85% right in sign). Trends between faces are barely tested. No measured case had a halogen, a precursor or a large ligand, or was on Mo or a compound."], "members": [{"member": "CoAl(110)", "rev-vdW-DF2": -0.12, "r²SCAN+rVV10": -0.13, "optB88-vdW": -0.1, "RPBE": 0.14}, {"member": "θ-CuAl₂(101)", "rev-vdW-DF2": 0.17, "r²SCAN+rVV10": -0.04, "optB88-vdW": 0.21, "RPBE": 0.59}], "agreement": {"margin": 0.05, "all methods but RPBE": {"on_each_member's_sign": {"agree": 1, "disagree": 0, "too_close_to_tell": 1}, "on_each_pair's_order": {"agree": 1, "disagree": 0}}, "all methods": {"on_each_member's_sign": {"agree": 0, "disagree": 1, "too_close_to_tell": 1}, "on_each_pair's_order": {"agree": 1, "disagree": 0}}, "r²SCAN+rVV10 against rev-vdW-DF2": {"on_each_member's_sign": {"agree": 1, "disagree": 0, "too_close_to_tell": 1}, "on_each_pair's_order": {"agree": 1, "disagree": 0}, "mean_difference": -0.11, "mean_absolute_difference_as_percent_of_the_mean_size": 75.9, "mean_absolute_difference_in_changes_between_members_as_percent_of_their_mean_size": 69.0}, "optB88-vdW against rev-vdW-DF2": {"on_each_member's_sign": {"agree": 2, "disagree": 0}, "on_each_pair's_order": {"agree": 1, "disagree": 0}, "mean_difference": 0.03, "mean_absolute_difference_as_percent_of_the_mean_size": 20.7, "mean_absolute_difference_in_changes_between_members_as_percent_of_their_mean_size": 6.9}, "RPBE against rev-vdW-DF2": {"on_each_member's_sign": {"agree": 1, "disagree": 1}, "on_each_pair's_order": {"agree": 1, "disagree": 0}, "mean_difference": 0.34, "mean_absolute_difference_as_percent_of_the_mean_size": 234.5, "mean_absolute_difference_in_changes_between_members_as_percent_of_their_mean_size": 55.2}}}, {"quantity": "the barrier, as the rise from the reactants to the highest of them, the top and the products, in eV", "methods_and_checks": ["Plane-wave PAW DFT. rev-vdW-DF2 made the structures and vibrations, from starts that learned potentials proposed, and r²SCAN+rVV10, optB88-vdW and RPBE are single points on those structures. optB88-vdW is close kin to rev-vdW-DF2, so their agreement shows little, and RPBE has no dispersion, so it binds large fragments too weakly. A star marks what is adsorbed. Each fragment is alone in its cell on a clean face, where a film that grows is crowded and rough. Energies are electronic, with no zero-point energy unless they say so. Against 15 barriers of small molecules on Ru, Rh, Ir and NiAl, derived from measurements (three are those of functionals that match molecular beams, one of them RPBE), the mean absolute error was 0.41 eV (46% of the mean size) in rev-vdW-DF2, 0.50 (55%) in r²SCAN+rVV10, 0.35 (39%) in optB88-vdW and 0.16 (18%) in RPBE. On average rev-vdW-DF2 put the 7 from the gas 0.56 eV (77%) too low, the 5 splittings on the surface 0.29 eV (31%) too low and the 3 recombinations 0.28 eV (22%) too high. In rev-vdW-DF2, 29 differences between them of over 0.2 eV (0.87 on average) were 58% off, and 86% had the right sign. So rev-vdW-DF2 missed our pass mark (0.2 eV and 25%, with differences under 50% off and 85% right in sign). RPBE met it. Trends between faces are barely tested. No measured case had a halogen, a precursor or a large ligand, or was on Mo or a silicide."], "members": [{"member": "CoAl(110)", "rev-vdW-DF2": 0.81, "r²SCAN+rVV10": 0.86, "optB88-vdW": 0.85, "RPBE": 0.89}, {"member": "θ-CuAl₂(101)", "note": "The top moves an atom of the slab by 0.81 Å, so it doesn't simply lie on the face as that was cut.", "rev-vdW-DF2": 1.33, "r²SCAN+rVV10": 1.37, "optB88-vdW": 1.4, "RPBE": 1.58}], "agreement": {"margin": 0.05, "all methods but RPBE": {"on_each_member's_sign": {"agree": 2, "disagree": 0}, "on_each_pair's_order": {"agree": 1, "disagree": 0}}, "all methods": {"on_each_member's_sign": {"agree": 2, "disagree": 0}, "on_each_pair's_order": {"agree": 1, "disagree": 0}}, "r²SCAN+rVV10 against rev-vdW-DF2": {"on_each_member's_sign": {"agree": 2, "disagree": 0}, "on_each_pair's_order": {"agree": 1, "disagree": 0}, "mean_difference": 0.045, "mean_absolute_difference_as_percent_of_the_mean_size": 4.2, "mean_absolute_difference_in_changes_between_members_as_percent_of_their_mean_size": 1.9}, "optB88-vdW against rev-vdW-DF2": {"on_each_member's_sign": {"agree": 2, "disagree": 0}, "on_each_pair's_order": {"agree": 1, "disagree": 0}, "mean_difference": 0.055, "mean_absolute_difference_as_percent_of_the_mean_size": 5.1, "mean_absolute_difference_in_changes_between_members_as_percent_of_their_mean_size": 5.8}, "RPBE against rev-vdW-DF2": {"on_each_member's_sign": {"agree": 2, "disagree": 0}, "on_each_pair's_order": {"agree": 1, "disagree": 0}, "mean_difference": 0.165, "mean_absolute_difference_as_percent_of_the_mean_size": 15.4, "mean_absolute_difference_in_changes_between_members_as_percent_of_their_mean_size": 32.7}}}]}